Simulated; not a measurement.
{"formula": "Rh2FeSn", "space_group": "I4/mmm", "property": "relaxed structure and ground state", "method": {"name": "rev-vdW-DF2", "program": "VASP 6.6.1", "in_general": "The crystal is relaxed with density functional theory in VASP, a plane-wave PAW code, using rev-vdW-DF2, a nonlocal van der Waals functional, with spin. DFT starts from a learned potential's guess (PET-MAD or PET-OMat) where that lies near the starting structure, and from the starting structure too where the guess goes far. A few collinear magnetic orders are tried wherever a moment survives, and the relaxation keeps the starting symmetry unless such an order lowers it. All this is at 0 K, for perfectly ordered crystals, without zero-point energy, spin–orbit coupling or a Hubbard U. VASP gives the energies, forces and stresses, and our own optimiser moves the atoms and the cell, with the stress corrected for the finite cutoff.", "caveats": ["This functional's exchange is a GGA's, which makes a magnetic insulator's gap far too narrow, or closes it. In our test rev-vdW-DF2 gave NiCl₂ 1.0 eV, where HSE06 gave 4.2."]}, "notes": ["This functional's exchange is a GGA's, which makes a magnetic insulator's gap far too narrow, or closes it. In our test rev-vdW-DF2 gave NiCl₂ 1.0 eV, where HSE06 gave 4.2."], "structure": {"cell": {"a": 4.116, "c": 7.056}, "sites": [["Rh", "4d", 0, 0.5, 0.25], ["Fe", "2a", 0, 0, 0], ["Sn", "2b", 0, 0, 0.5]], "relaxed_in": "rev-vdW-DF2", "starting_structure": "a calculated one from the Materials Project", "before_relaxation": {"space_group": "I4/mmm", "cell": {"a": 4.131, "c": 7.022}, "sites": [["Rh", "4d", 0, 0.5, 0.25], ["Fe", "2a", 0, 0, 0], ["Sn", "2b", 0, 0, 0.5]]}}, "values": {"volume_Å3_per_atom": 14.95, "density_g_per_cm3": 10.56, "formation_energy_eV_per_atom": -0.268, "band_gap_eV": 0.0, "magnetic_order": "ferromagnetic", "net_spin_moment_μB_per_formula_unit": 3.85, "largest_atomic_spin_moment_μB": 3.1}, "notes_on_the_results": {"notes": ["Relaxed Rh₂FeSn: space group I4/mmm, 4 atoms in the primitive cell, 14.95 Å³ per atom, 10.56 g/cm³", "Neighbours: Rh has 4 Fe at 2.71 Å, 4 Sn at 2.71 Å and 4 Rh at 2.91 Å [cuboctahedron]. Fe has 8 Rh at 2.71 Å and 4 Sn at 2.91 Å [cuboctahedron]. Sn has 8 Rh at 2.71 Å and 4 Fe at 2.91 Å [cuboctahedron].", "Formation energy: −0.268 eV per atom, from fcc Rh (space group Fm-3m), ferromagnetic bcc Fe (space group Im-3m) and grey Sn (space group Fd-3m).", "Magnetism: ferromagnetic, with a net moment of 3.85 μB per formula unit (μ₀M = 0.750 T). The moments within atomic spheres, whose radii are about 0.4 of each atom's shortest bond and so grow with it, are Rh 0.38, Fe 3.10 μB.", "This is the lowest state found from ten collinear starts. On the structure relaxed from parallel spins, rougher runs with fewer k-points give the states these energies in meV per Fe, by the share of Fe–Fe pairs that are opposed: parallel, 0; half at 4.12 Å, 1/4 at 4.57 Å and none at 7.04 Å, +52; none at 4.12 Å, half at 4.57 Å and all at 7.04 Å, +53; all at 4.12 Å, half at 4.57 Å and all at 7.04 Å, +60. With each relaxed and with the full k-points, the best other state of short period (all at 4.12 Å, half at 4.57 Å and none at 7.04 Å) lies 85 meV per Fe higher. An order that turns over less often, as with two layers up and two down, or unevenly, as with one spin in four, lies closer to parallel spins, at +52 meV per Fe in the rougher runs, but isn't counted as the best other state. At least one more order whose period is longer than the shortest in its direction lies closer too, and isn't counted either. The list leaves out further states, from +72 up.", "Band gap (rev-vdW-DF2): none, so it is a metal. The density of states at the Fermi level, averaged over about 0.1 eV, is 0.71 per eV per atom. Its spin polarisation is 56%, in favour of the minority spin."]}, "run_times": {"this_calculation": ["VASP, rev-vdW-DF2 single point, 11 runs: from 30 s (4 atoms, 432 k-points, light settings) to 22 min (8 atoms, 392 k-points, spin-polarised) on 16 vCPUs, summing to 59 min.", "VASP, rev-vdW-DF2 single point, 4 runs (16 atoms, spin-polarised, light settings): from 3.9 min (108 k-points) to 20 min (128 k-points) on 32 vCPUs, summing to 38 min.", "The learned potential PET-OMat, finite-difference Hessian to precondition DFT's relaxation, 3 runs: from 8 s (8 atoms) to 12 s (4 atoms) on 4 vCPUs (AMD EPYC), summing to 31 s.", "VASP, rev-vdW-DF2 relaxation, 4 runs (spin-polarised, 3 steps): from 2.4 min (4 atoms, 7×7×7 k-mesh) to 24 min (8 atoms, 192 k-points) on 16 vCPUs, summing to 42 min.", "VASP, rev-vdW-DF2 single point with band energies (4 atoms, 2,025 k-points, bands at 199 k-points, spin-polarised): 3.5 min on 16 vCPUs (AMD EPYC).", "Together these used 48 vCPU-hours."]}}